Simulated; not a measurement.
{"title": "On MgCl₂(10-14), one Mg atom takes 1 OH in exchange for the surface's halide", "sort": "ligand exchange", "process": "A model of a step in thermal atomic layer etching. Materials and reagents are varied systematically, so this pair needn't be a known or workable etch.", "surface": "MgCl₂(10-14). The reacting atom is one of the top Mg atoms, chosen for its low coordination. It starts with 5 Cl as neighbours, of which no Cl is terminal.", "notation": "Each energy is that of its equation's right side less the left, so it's negative where energy is released. What isn't in square brackets is a gas.", "series": [{"series": "On chlorides, heavier halides and chlorinated surfaces, a metal atom takes 1 OH in exchange for the surface's halide", "what_changes": "the surface", "here": "MgCl₂(10-14)"}, {"series": "On the (10-14) face of a dichloride of the CdCl₂ type, a metal atom takes 1 OH in exchange for the surface's halide", "what_changes": "the compound", "here": "MgCl₂"}, {"series": "On MgCl₂(10-14), one Mg atom takes 1 of an anionic ligand in exchange for the surface's halide", "what_changes": "the ligand", "here": "OH"}, {"series": "On MgCl₂(10-14), one Mg atom takes one OH after another", "what_changes": "their number", "here": 1}], "method": {"slab": "The slab was cut from the crystal, at r²SCAN+rVV10's lattice, as a stoichiometric and nonpolar one whose ending the learned potential PET-MAD chose. Both its sides were relaxed in r²SCAN+rVV10 before its lowest atoms were held. For this record DFT relaxed all but the 18 held atoms of the slab's 72 (Mg₂₄Cl₄₈), in a periodic cell of 13.03 by 13.03 Å at 113° (1.56 nm²) that is 27.5 Å high.", "dft": "Plane-wave PAW DFT in our DFT code, with a cutoff of 570 eV (around which the plane waves fade out), the Γ point alone, Gaussian smearing of 0.02 eV and a dipole correction. Each gas is one molecule in a box, at the same cutoff. Structures were converged on r²SCAN+rVV10's own forces, to 0.03 eV/Å unless a doubt says otherwise, by our optimiser, in which a learned potential only chooses the next point. Each energy is then a single point with a search for lower electronic states, magnetic ones included. The values in HSE06-D3(BJ), rev-vdW-DF2, RPBE and ωB97M-V are such single points on r²SCAN+rVV10's structures, and not those methods' own minima or saddles. RPBE has no dispersion term, so can put a state that dispersion binds, as it does a large adsorbed molecule, far too high.", "search": "Each changed surface was searched with the potential PET-MAD-S 1.6, learned from r²SCAN without spin, with D3(BJ) added, in 192 to 480 relaxations from random starts, short hot dynamics, ligands placed anew and hops of anions. Only forms in which every ligand is whole and bonded to the reacting atom, and no other metal atom has moved by over 1.6 Å, were counted. Those counts include a deeper search, from new starts and with more moves of anions, for the surface without its Mg atom and 2 Cl. The vacancy was also searched without the limit on moves, which gained 0.1 eV at most. Molecules' shapes and spins were searched with the learned potential OrbMol-v2. DFT relaxed the lowest one or few of each, and its own lowest is given. A lower form may exist.", "crystal": "The bulk crystal is MgCl₂ in the space group R-3m, relaxed in r²SCAN+rVV10, with a 7×7×7 mesh of k-points."}, "known_errors": ["This sort missed our check against the temperatures at which chlorosilanes and TiCl₄ begin to etch fluoride powders, which tests only an order. Over 17 cases, the energy of an atom's whole removal from one flat face in r²SCAN+rVV10 put 28 of 38 like pairs (74%) in the measured order, where the mark was 75% and chance gives 50%. Those cases rest on seven slabs, and no other ligand or sort of surface was tested.", "A search with twice the effort and another seed led DFT to a form of one of the changed surfaces over 0.1 eV lower in 11 of 46 repeated cases (by up to 1.33 eV). Those repeats were made without any deeper search. On halides, slabs with 1.5 to 2.1 times the atoms changed 12 cases' energies by 0.076 eV on average (2.1% of their mean size), and by at most 0.22. VASP, on the same structures and where it found the same total moments, changed 26 cases' energies by 0.035 eV on average (1.3% of their mean size), and by at most 0.18. A finer k-mesh changed 24 cases' energies by 0.007 eV on average (0.2% of their mean size), and by at most 0.08.", "With two or more ligands on the atom, one search alone can miss a far lower form. ", "Molecules and crystals passed our check of the changes between like cases, against measured or tabulated enthalpies, which include the vibrations that these energies lack. r²SCAN+rVV10's mean errors, with their shares of the enthalpies' mean size, were 0.17 eV (5%) for 19 sublimations of halides, 0.10 eV (9%) for 13 gaseous dimers and adducts, 0.31 eV (33%) for 9 gas reactions that each exchange two to four F for Cl (half of it from InF₃ alone) and 0.33 eV (35%) for 4 reactions that form gaseous acetylacetonates. In the first two groups its values mostly lie above the enthalpies. On r²SCAN+rVV10's structures the four shares were 4, 8, 50 and 52% in HSE06-D3(BJ); 11, 10, 39 and 46% in rev-vdW-DF2; 43, 42, 41 and 53% in RPBE; 4, 5, 35 and 24% in ωB97M-V.", "Energies are electronic ones, extrapolated to no smearing, with no zero-point, thermal or entropy terms and no spin–orbit coupling. They hold for this slab and coverage, and the slab's size wasn't varied for this case.", "These are differences between minima. No barrier was calculated, nor any decomposition of the ligands, and each gas is the one written molecule, though some would condense or form larger ones."], "values": [{"quantity": "energy to take up the last ligand from its acid", "definition": "[the starting surface] + H₂O → [the surface with 1 OH on its Mg atom and 1 Cl fewer] + HCl", "eV": {"r²SCAN+rVV10": 0.0, "HSE06-D3(BJ)": 0.13, "rev-vdW-DF2": -0.01, "RPBE": -0.01, "ωB97M-V": 0.03}, "agreement": "The 4 methods with dispersion lie on both sides of zero, and span 0.14 eV."}, {"quantity": "energy for the atom to leave with its ligands", "definition": "[the surface with 1 OH on its Mg atom and 1 Cl fewer] → [the surface without its Mg atom and 2 Cl] + MgCl(OH)", "eV": {"r²SCAN+rVV10": 4.24, "HSE06-D3(BJ)": 4.26, "rev-vdW-DF2": 3.87, "RPBE": 2.85, "ωB97M-V": 4.2}, "agreement": "The 4 methods with dispersion agree on the sign, and span 0.39 eV, or 9% of r²SCAN+rVV10's value. RPBE, without dispersion, has the same sign as r²SCAN+rVV10."}, {"quantity": "energy for the atom to leave as its plain halide", "definition": "[the starting surface] → [the surface without its Mg atom and 2 Cl] + MgCl₂", "eV": {"r²SCAN+rVV10": 3.39, "HSE06-D3(BJ)": 3.48, "rev-vdW-DF2": 3.07, "RPBE": 1.98, "ωB97M-V": 3.39}, "agreement": "The 4 methods with dispersion agree on the sign, and span 0.41 eV, or 12% of r²SCAN+rVV10's value. RPBE, without dispersion, has the same sign as r²SCAN+rVV10."}, {"quantity": "energy of the whole removal from this site", "definition": "[the starting surface] + H₂O → [the surface without its Mg atom and 2 Cl] + MgCl(OH) + HCl", "eV": {"r²SCAN+rVV10": 4.24, "HSE06-D3(BJ)": 4.38, "rev-vdW-DF2": 3.86, "RPBE": 2.84, "ωB97M-V": 4.23}, "agreement": "The 4 methods with dispersion agree on the sign, and span 0.52 eV, or 12% of r²SCAN+rVV10's value. RPBE, without dispersion, has the same sign as r²SCAN+rVV10."}, {"quantity": "energy of the whole removal from the bulk crystal", "definition": "[one Mg atom's share of the bulk crystal] + H₂O → MgCl(OH) + HCl", "eV": {"r²SCAN+rVV10": 3.57, "HSE06-D3(BJ)": 3.69, "rev-vdW-DF2": 3.21, "RPBE": 2.38, "ωB97M-V": 3.54}, "agreement": "The 4 methods with dispersion agree on the sign, and span 0.48 eV, or 13% of r²SCAN+rVV10's value. RPBE, without dispersion, has the same sign as r²SCAN+rVV10."}], "notes": ["With 1 OH, 1 OH lies under the surface, and no way there was calculated. So that state's energy isn't that of binding on top."], "states": {"about": "All of these are r²SCAN+rVV10's, unless a key names another method. An atom's number is its place in the cell, and a bonded neighbour is any atom within about 1.3 times the sum of the covalent radii. A slab's gap and edges are those of the whole thin slab at its k-points, surface states and underside included, so they aren't the material's own. Where a molecule has no bound empty level, its LUMO is a state of its box. The dipole is the whole cell's, and is positive where its positive end is on top. Numbers differ from state to state. Positions are those of the reacting atom, its ligands and their bonded neighbours, or of the atoms around a vacancy, with the vacuum along +z.", "each": [{"state": "the starting surface", "formula": "Mg₂₄Cl₄₈", "bonded_neighbours_Å": {"Mg24": "Cl66 2.39, Cl61 2.39, Cl48 2.44, Cl58 2.56, Cl59 2.56"}, "bonds_that_tie_it_to_the_surface_Å": {"Mg24": [2.39, 2.39, 2.44, 2.56, 2.56]}, "bader_charges_e": {"Mg24": 1.74}, "gap_eV": {"r²SCAN+rVV10": 6.11, "HSE06-D3(BJ)": 6.69}, "band_edges_from_the_vacuum_eV": {"r²SCAN+rVV10": {"highest_filled": -7.84, "lowest_empty": -1.73}, "HSE06-D3(BJ)": {"highest_filled": -8.43, "lowest_empty": -1.74}}, "dipole_e_Å": 0.01, "positions_Å": "Mg24 9.83 1.74 13.87; Cl48 9.98 1.96 11.45; Cl58 9.31 4.24 13.98; Cl59 12.34 2.24 13.98; Cl61 10.53 -0.49 14.39; Cl66 7.51 1.51 14.39"}, {"state": "the surface with 1 OH on its Mg atom and 1 Cl fewer", "formula": "Mg₂₄HOCl₄₇", "other_starts_relaxed_by_dft_lie_higher_by_eV": [0.2, 0.24], "bonded_neighbours_Å": {"Mg24": "O72 2.05, Cl65 2.40, Cl60 2.40, Cl57 2.55, Cl58 2.55"}, "bonds_that_tie_it_to_the_surface_Å": {"Mg24": [2.4, 2.4, 2.55, 2.55]}, "ligands'_bonds_to_metal_atoms_Å": ["OH: O72–Mg17 2.10, O72–Mg20 2.10, O72–Mg24 2.05"], "rise_from_its_starting_place_Å": -0.27, "bader_charges_e": {"Mg24": 1.74, "O72": -1.48, "sum over the ligands": -0.88}, "gap_eV": {"r²SCAN+rVV10": 5.96, "HSE06-D3(BJ)": 6.57}, "band_edges_from_the_vacuum_eV": {"r²SCAN+rVV10": {"highest_filled": -7.81, "lowest_empty": -1.84}, "HSE06-D3(BJ)": {"highest_filled": -8.4, "lowest_empty": -1.83}}, "dipole_e_Å": -0.06, "positions_Å": "Mg17 9.52 4.31 11.50; Mg20 12.32 2.45 11.50; Mg24 9.86 1.78 13.60; Cl57 9.31 4.23 13.98; Cl58 12.33 2.24 13.98; Cl60 10.47 -0.49 14.09; Cl65 7.53 1.45 14.09; O72 10.22 2.33 11.66; H73 9.84 1.75 10.99"}, {"state": "H₂O", "formula": "H₂O", "bonded_neighbours_Å": {"H1": "O2 0.96"}, "bader_charges_e": {"H1": 0.57, "O2": -1.14}}, {"state": "HCl", "formula": "HCl", "bonded_neighbours_Å": {"H1": "Cl2 1.28"}, "bader_charges_e": {"H1": 0.29, "Cl2": -0.29}}, {"state": "the surface without its Mg atom and 2 Cl", "formula": "Mg₂₃Cl₄₆", "bonded_neighbours_Å": {"Cl46": "Mg20 2.39, Mg17 2.39", "Cl63": "Mg23 2.30, Mg17 2.50", "Cl57": "Mg15 2.29, Mg20 2.50", "Mg17": "Cl46 2.39, Cl63 2.50, Cl49 2.51, Cl56 2.58, Cl44 2.59, Cl32 2.61", "Mg23": "Cl63 2.30, Cl62 2.34, Cl56 2.39, Cl54 2.40", "Mg15": "Cl57 2.29, Cl59 2.34, Cl47 2.39, Cl58 2.40", "Cl56": "Mg23 2.39, Mg14 2.50, Mg17 2.58", "Mg14": "Cl44 2.46, Cl31 2.47, Cl40 2.47, Cl56 2.50, Cl41 2.53, Cl54 2.54"}, "gap_eV": {"r²SCAN+rVV10": 5.61, "HSE06-D3(BJ)": 6.21}, "dipole_e_Å": 0.23, "positions_Å": "Mg14 6.40 6.47 11.41; Mg15 13.34 -0.01 13.90; Mg17 9.42 4.27 11.63; Mg23 6.79 4.21 13.86; Cl46 9.98 1.95 11.47; Cl56 6.86 4.01 11.48; Cl57 12.39 2.07 14.11; Cl63 9.07 4.16 14.10"}, {"state": "MgCl(OH)", "formula": "MgHOCl", "bonded_neighbours_Å": {"Mg1": "O3 1.75, Cl2 2.18"}, "bader_charges_e": {"Mg1": 1.74, "Cl2": -0.86, "O3": -1.48}, "homo_lumo_gap_eV": {"r²SCAN+rVV10": 5.39, "HSE06-D3(BJ)": 6.14}, "positions_Å": "Mg1 8.71 7.92 8.03; Cl2 10.76 7.19 8.21; O3 7.09 8.54 7.83; H4 6.17 8.71 7.97"}, {"state": "MgCl₂", "formula": "MgCl₂", "bonded_neighbours_Å": {"Mg1": "Cl3 2.17, Cl2 2.17"}, "bader_charges_e": {"Mg1": 1.7, "Cl3": -0.85}}]}, "run_times": ["r²SCAN+rVV10 relaxation in our DFT code, with the learned potential PET-MAD choosing the steps, 6 runs (69 to 73 atoms): 32 to 62 s each on 16 vCPUs (AMD EPYC, Intel Xeon).", "r²SCAN+rVV10 single point in our DFT code, with a search for lower electronic states, 6 runs (69 to 73 atoms): 41 to 110 s each on 16 vCPUs (AMD EPYC, Intel Xeon).", "search for low forms with the learned potential PET-MAD and D3(BJ), 5 runs (69 to 73 atoms): 631 to 1,214 s each on 16 vCPUs (AMD EPYC, Intel Xeon).", "search for low forms with the learned potential PET-MAD and D3(BJ) (72 atoms): 711 s on 32 vCPUs (AMD EPYC).", "rev-vdW-DF2 single point in our DFT code, with a search for lower electronic states, 4 runs (69 to 73 atoms): 30 to 64 s each on 16 vCPUs (AMD EPYC).", "RPBE single point in our DFT code, with a search for lower electronic states, 4 runs (69 to 73 atoms): 20 to 67 s each on 16 vCPUs (AMD EPYC, Intel Xeon Platinum 8259CL).", "HSE06-D3(BJ) single point in our DFT code, with a search for lower electronic states, 3 runs (69 to 72 atoms): 12 to 16 s each on one H200.", "ωB97M-V single point in our DFT code, with a search for lower electronic states, 3 runs (69 to 72 atoms): 26 to 29 s each on one H200.", "HSE06-D3(BJ) single point in our DFT code, with a search for lower electronic states (73 atoms): 15 s on one H100.", "ωB97M-V single point in our DFT code, with a search for lower electronic states (73 atoms): 31 s on one H100.", "search for a molecule's low forms with the learned potential OrbMol-v2, 4 runs (2 to 4 atoms): 8 to 17 s each on 8 vCPUs (AMD EPYC).", "r²SCAN+rVV10 relaxation of a molecule in our DFT code, with the learned potential OrbMol-v2 choosing the steps, 4 runs (2 to 4 atoms): 13 to 85 s each on 16 vCPUs (AMD EPYC, Intel Xeon).", "r²SCAN+rVV10 single point of a molecule in our DFT code, with a search for lower electronic states, 4 runs (2 to 4 atoms): 32 to 137 s each on 8 vCPUs (AMD EPYC, Intel Xeon).", "rev-vdW-DF2 single point of a molecule in our DFT code, with a search for lower electronic states, 4 runs (2 to 4 atoms): 18 to 151 s each on 8 vCPUs (AMD EPYC, Intel Xeon).", "RPBE single point of a molecule in our DFT code, with a search for lower electronic states, 4 runs (2 to 4 atoms): 9 to 39 s each on 8 vCPUs (AMD EPYC, Intel Xeon).", "HSE06-D3(BJ) single point of a molecule in our DFT code, with a search for lower electronic states, 4 runs (2 to 4 atoms): 17 to 71 s each on 8 vCPUs (AMD EPYC, Intel Xeon).", "ωB97M-V single point of a molecule in our DFT code, with a search for lower electronic states, 3 runs (2 to 3 atoms): 52 to 66 s each on 8 vCPUs (AMD EPYC).", "a run of our DFT code that needed more memory (4 atoms): 182 s on 8 vCPUs (Intel Xeon).", "ωB97M-V single point of a molecule in our DFT code, with a search for lower electronic states (4 atoms): 15 s on one H100.", "r²SCAN+rVV10 single point of the bulk crystal in our DFT code, with a search for lower electronic states (3 atoms): 4 s on 16 vCPUs (AMD EPYC).", "rev-vdW-DF2 single point of the bulk crystal in our DFT code, with a search for lower electronic states (3 atoms): 4 s on 16 vCPUs (AMD EPYC).", "RPBE single point of the bulk crystal in our DFT code, with a search for lower electronic states (3 atoms): 4 s on 16 vCPUs (AMD EPYC).", "HSE06-D3(BJ) single point of the bulk crystal in our DFT code, with a search for lower electronic states (3 atoms): 69 s on 16 vCPUs (AMD EPYC).", "ωB97M-V single point of the bulk crystal in our DFT code, with a search for lower electronic states (3 atoms): 16 s on one H200."]}